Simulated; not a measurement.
{"formula": "C14H8CuN6O2", "space_group": "P-1", "property": "effective masses", "method": {"name": "r²SCAN+rVV10 without spin–orbit coupling or phonons, as the bare bands' conductivity masses, averaged over each edge's carriers at 300 K", "program": "The DFT code and BoltzTraP2 26.3.1"}, "notes": ["A carrier's mass is the harmonic mean over directions.", "The distance to the next band is the least at one k-point, among the states within 0.1 eV of the edge.", "A density-of-states mass is that of one band with both spins which would hold as many carriers.", "The moments are held in their order, which a real crystal may have lost at 300 K. Another order, even of nearly the same energy, can halve or double a heavy mass.", "Values are capped at 50 mₑ. A heavier mass is only rough, and the interpolation's noise can make it far too light.", "Coordinates of k are in the reciprocal axes of the conventional cell.", "The remaining notes are on the crystal's structure and ground state.", "Without a U, the gap in r²SCAN+rVV10 of a compound with moments on an open d shell can be several times too narrow.", "r²SCAN+rVV10 can choose the wrong magnetic order, or give one to a crystal that really has none."], "caution": "Some of these results are doubtful; see the notes after them.", "values": {"electron_mass_mₑ": 6.4, "electron_masses_by_direction_mₑ": {"at 19° from a": 3.5, "at 9° from [111]": 10, "at 16° from [11−1]": 11}, "electron_density_of_states_mass_mₑ": 5.2, "effective_density_of_conduction_states_at_300_K_per_cm3": 3e+20, "conduction_bottom_at": "zone-boundary point k = (0, 0.5, 0.5)", "distance_to_the_next_conduction_band_of_its_spin_eV": 0.0, "distance_to_the_conduction_bottom_of_the_other_spin_eV": 0.04, "hole_mass_mₑ": 7.2, "hole_masses_by_direction_mₑ": {"at 3° from [1−10]": 2.6, "at 25° from [110]": 35, "along c": "over 50"}, "hole_density_of_states_mass_mₑ": 5.4, "effective_density_of_valence_states_at_300_K_per_cm3": 3.2e+20, "valence_top_at": "zone-boundary point k = (0, 0.5, 0)", "distance_to_the_next_valence_band_of_its_spin_eV": 0.74, "distance_to_the_valence_top_of_the_other_spin_eV": 0.72}, "structure": {"cell": {"a": 4.139, "b": 6.821, "c": 11.283, "alpha": 89.35, "beta": 91.1, "gamma": 101.81}, "sites": [["Cu", "1a", 0, 0, 0], ["C", "2i", 0.0158, 0.2229, 0.6554], ["C", "2i", 0.0606, 0.127, 0.7623], ["C", "2i", 0.1288, 0.6111, 0.3429], ["C", "2i", 0.1717, 0.648, 0.1328], ["C", "2i", 0.2189, 0.5431, 0.2353], ["C", "2i", 0.2302, 0.9612, 0.7726], ["C", "2i", 0.3583, 0.8771, 0.6746], ["O", "2i", 0.4765, 0.7807, 0.9019], ["N", "2i", 0.0385, 0.8109, 0.1337], ["N", "2i", 0.2828, 0.8992, 0.8821], ["N", "2i", 0.4599, 0.7998, 0.5967], ["H", "2i", 0.0953, 0.1678, 0.5735], ["H", "2i", 0.1748, 0.536, 0.4246], ["H", "2i", 0.2512, 0.6067, 0.0474], ["H", "2i", 0.331, 0.4137, 0.2296]], "relaxed_in": "r²SCAN+rVV10", "starting_structure": "a measured one from the Crystallography Open Database"}, "ground_state": {"method": "r²SCAN+rVV10", "program": "dft", "energy_above_hull_meV_per_atom": 386, "magnetic_order": "ferromagnetic", "kind_of_order_is_decided_in_this_method": false}, "notes_on_the_results": {"notes": ["The valence band comes within 0.02 eV of its top at the zone-boundary point k = (0, 0.5, 0.5) too.", "Holes, whose edge lies at the zone-boundary point k = (0, 0.5, 0): 2.60 mₑ at 3° from [1−10], 35.1 at 25° from [110] and 280 along c, with a harmonic mean of 7.20. Their band comes within 0.02 eV of that edge at the zone-boundary point k = (0, 0.5, 0.5), where the gap counts as direct. Their density-of-states mass, that of one band with both spins which would hold as many carriers as all their valleys do, is 5.42 mₑ. At the edge's own wavevector, the next band of its spin lies 1.15 eV lower. Among the states within 0.1 eV of the edge, that vertical distance falls to about 0.74 eV. The other spin's edge lies about 0.72 eV lower.", "The gap of these bands, 1.12 eV, is well under HSE06's, 2.58, but HSE06 can overstate the gaps of such compounds, so either may be the nearer.", "The remaining notes are on the crystal's structure and ground state.", "The magnetic order is undecided, since the lowest states are too close to rank with confidence.", "The gap depends on the order: in r²SCAN+rVV10 and on the same k-points, another state, with opposed spins and no net moment, has a gap that is 0.07 eV wider."], "on_the_method": {"known_error": "We have no test on magnets or on crystals of molecules or on bands as narrow as its electrons' and holes', whose masses depend strongly on the functional, and whose real carriers often hop as small polarons."}}, "run_times": {"this_property": ["r²SCAN+rVV10 single point with band energies, 5 runs (31 atoms, 144 k-points, spin-polarised): from 26 s (bands at 35 k-points) to 2.5 min (bands at 91 k-points) on 16 vCPUs, summing to 5.3 min.", "BoltzTraP2, band interpolation and Boltzmann transport (31 atoms, 5 bands, 381 irreducible k-points): 9 s on 4 vCPUs (AMD EPYC).", "Together these used 85 vCPU-minutes."]}}